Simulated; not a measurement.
{"formula": "Cs2(H3PO4)(SeO4)", "space_group": "P2_1/c", "property": "Bader charges", "method": {"name": "r²SCAN, with Bader's analysis of the density", "program": "our DFT code", "known_error": "In our tests on over 100 crystals, our DFT code's and VASP's mean charges of an element differed by 0.01 e in the median, and by about 0.3 e at most, in perchlorates, where our DFT code's match a calculation with all the electrons."}, "notes": ["Sites are numbered by element in the order of the structure's list, and are given only where an element's atoms differ by 0.05 e or more.", "A Bader charge is not an oxidation state: in a salt it's usually smaller, and in an alloy it also counts how the atoms share the space.", "Our own script averages the atoms' charges, and gives any maximum of the density on a bond between two like atoms of a non-metal or metalloid to those atoms.", "The remaining notes are on the crystal's structure and ground state.", "The gap in r²SCAN is typically 20 to 30% too narrow, by our tests."], "structure": {"cell": {"a": 12.243, "b": 7.906, "c": 10.163, "beta": 90.7}, "sites": [["Cs", "4e", 0.0567, 0.1581, 0.3288], ["Cs", "4e", 0.4446, 0.6574, 0.6778], ["H", "4e", 0.1899, 0.0531, 0.0681], ["H", "4e", 0.2354, 0.5098, 0.2678], ["H", "4e", 0.298, 0.626, 0.928], ["P", "4e", 0.1751, 0.6675, 0.4346], ["Se", "4e", 0.3192, 0.1592, 0.5633], ["O", "4e", 0.0863, 0.7058, 0.9244], ["O", "4e", 0.1705, 0.5719, 0.5702], ["O", "4e", 0.1685, 0.5266, 0.3263], ["O", "4e", 0.1996, 0.2471, 0.0804], ["O", "4e", 0.2928, 0.7444, 0.4236], ["O", "4e", 0.3206, 0.061, 0.4193], ["O", "4e", 0.3336, 0.0159, 0.6815], ["O", "4e", 0.4191, 0.2043, 0.0721]], "relaxed_in": "r²SCAN", "starting_structure": "a calculated one from the Materials Project"}, "values": {"mean_charges_e": {"Cs": 0.92, "H": 0.67, "P": 3.87, "Se": 2.95, "O": -1.33}, "charges_of_unlike_sites_e": {"O1": -1.57, "O2": -1.49, "O3": -1.5, "O4": -1.15, "O5": -1.5, "O6": -1.15, "O7": -1.16, "O8": -1.15}, "mean_basin_volumes_Å3": {"Cs": 37.0, "H": 1.3, "P": 3.0, "Se": 8.8, "O": 19.0}}, "ground_state": {"method": "r²SCAN", "program": "our DFT code", "energy_above_hull_meV_per_atom": 0, "magnetic_order": "none"}, "run_times": {"this_property": ["Our DFT code, r²SCAN single point with Bader charges (60 atoms, 48 k-points): 56 s on 16 vCPUs (AMD EPYC)."]}}